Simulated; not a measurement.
{"formula": "Tm2MoO6", "space_group": "C2/c", "property": "refractive index and optical absorption", "method": {"name": "r²SCAN by independent particles, moved to HSE06's gap, without excitons, local fields, phonons or spin–orbit coupling", "program": "our DFT code", "known_error": "We have no test with 4f electrons held in the core, and in our tests on 54 other crystals with direct gaps over 1.2 eV, it missed the refractive index measured below the gap by 3% on average."}, "notes": ["The 4f electrons of Tm are held in the core, so every transition from or to them is missing, and the real crystal can absorb light below these onsets.", "The onsets share the error of HSE06's gap. In our tests on 25 oxides of early transition metals to which it gave 2 to 4 eV, HSE06 missed the measured gap, mostly an edge of absorption, by 0.4 eV on average, and was usually too wide.", "Coordinates of k are in the reciprocal axes of the conventional cell.", "The remaining notes are on the crystal's structure and ground state.", "Tm is calculated as trivalent, with its 4f electrons held in the core, so their moment and levels are left out. Its PAW file is pslibrary's, regenerated with an added f projector that was set by agreement with VASP.", "Tm's empty 4f level may really lie below the conduction band, and narrow the gap.", "The gap in r²SCAN is usually too narrow, unless a real 4f level lies inside it."], "values": {"refractive_index_at_long_wavelengths": 2.14, "electronic_permittivity": 4.59, "refractive_index_at_589_nm": 2.21, "refractive_index_at_589_nm_by_polarisation": {"along b": 2.14, "at 7° from c": 2.21, "nearly perpendicular to the bc plane": 2.26}, "birefringence_at_long_wavelengths": 0.109, "birefringence_at_589_nm": 0.124, "abbe_number": 24, "onset_of_direct_absorption_at_1_per_μm_eV": 3.91, "onset_above_band_gap_eV": 0.64, "onset_of_direct_absorption_at_10_per_μm_eV": 4.32, "direct_absorption_at_589_nm_per_μm": 0, "efficiency_of_an_ideal_solar_cell_0.5_μm_thick_by_direct_absorption_percent": 0.4}, "structure": {"cell": {"a": 16.176, "b": 10.855, "c": 5.262, "beta": 108.46}, "sites": [["Tm", "4e", 0, 0.1061, 0.25], ["Tm", "4e", 0, 0.6371, 0.25], ["Tm", "8f", 0.1666, 0.1163, 0.877], ["Mo", "8f", 0.1549, 0.3602, 0.4374], ["O", "8f", 0.0713, 0.2343, 0.5812], ["O", "8f", 0.0794, 0.4699, 0.4875], ["O", "8f", 0.0911, 0.0193, 0.0787], ["O", "8f", 0.1057, 0.2798, 0.1258], ["O", "8f", 0.2286, 0.2956, 0.7444], ["O", "8f", 0.2378, 0.4492, 0.362]], "relaxed_in": "r²SCAN", "starting_structure": "a measured one from the Crystallography Open Database"}, "ground_state": {"method": "r²SCAN", "program": "our DFT code", "energy_above_hull_meV_per_atom": 0, "magnetic_order_without_4f_moments": "none"}, "notes_on_the_results": {"notes": ["Every transition is moved up by 1.05 eV, which makes the least direct gap 3.29 eV, as in HSE06. That is also its band gap, to within 0.02 eV.", "The transition across r²SCAN's least direct gap, at the zone-boundary point k = (1, 0, 0), is forbidden or nearly so: its Kane energy 2|p|²/m is under 0.01 eV. The first transition at that point whose mean Kane energy is 1 eV or more lies 2.51 eV higher.", "Direct absorption that is under 1 per μm, but can still matter in a thick piece, begins at the least direct gap of 3.29 eV.", "Some polarisation reaches 1 per μm at 3.88 eV, and at 3.96 eV all of them do, a spread of 0.08 eV. The first polarisation lies along c and the last at 7° from a, 66° apart. In between, the strongest absorption falls back to 1.3 per μm, at 3.96 eV.", "Up to 10 eV, the mean ε₂, smoothed by 0.1 eV, has peaks of 3.7 at 5.5 eV and 5.6 at 9.5 eV."]}, "run_times": {"this_property": ["Our DFT code, HSE06 single point with band energies (36 atoms, 30 k-points, bands at 5 k-points): 12 min on 16 vCPUs (Intel Xeon).", "Our DFT code, r²SCAN single point with independent-particle optics (36 atoms, 45 k-points, 303 bands, k·p interpolation between the k-points): 67 s on 16 vCPUs (AMD EPYC).", "Our DFT code, r²SCAN single point with independent-particle optics (36 atoms, 45 k-points, 1 k-point for the optics, 110 empty bands): 25 s on 16 vCPUs (AMD EPYC).", "Together these used 3.6 vCPU-hours."]}}